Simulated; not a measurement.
{"material": "amorphous SiO₂/largely crystalline HfO₂ with an oxide layer of 50% Ag and 50% Sn", "family": "dipole layers between amorphous silica and largely crystalline hafnia", "design": {"dopant": "Ag", "codopant": "Sn", "share": 50}, "added_cations_1e14_per_cm2": {"Ag": 3.63, "Sn": 3.63}, "method": "Learned potentials made this structure. NEP89 quenched the two films, and PET-MAD relaxed them, and then, with every mass set to 25 u, melted the middle of the stack at 5000 K, held it at 3200 K for 4.5 ps, cooled it to 1400 K in 9 ps and then to 100 K, and relaxed it. r²SCAN at 500 eV (PAW, Γ point, dipole correction) then relaxed it for up to 12 steps, towards 0.12 eV/Å. Atoms tagged 0 stayed where the potentials put them, and those tagged 2 moved as one body. The undoped stacks' and crystalline oxides' values were calculated beforehand in the DFT code, with the same PAW files. A threshold shift is the vacuum step of a blank, which is the same stack with a layer of HfO₂, less this stack's.", "check_against_measurements": "This method missed its check: for six elements, differences between mean shifts were 0.32 V off, where 0.25 was allowed and predicting no change gives 0.44. That supports a large change's direction, and not its size. The other quantities are unchecked. No measured shift was compared for Ag. No measured shift was compared for Sn.", "limits": "There is no silicon channel, gate metal or fixed charge, and the layer was put at the interface by hand. The potentials have no explicit long-range electrostatics. PET-MAD's energies favour large dipoles more than r²SCAN's do, so it probably exaggerates differences between layers. The slab's free faces can set its gap. The melt's height is fixed by an assumed volume for each oxide, which the added thickness mostly repeats.", "note": "This is one small glass. Its step scatters from glass to glass by 0.6 to 1.2 V, depending on the layer, so only the mean of many is a prediction. A state's shares are as the DFT code divides it among the atoms, and another division would give other shares.", "zero_of_the_shifts": "The blank only adds HfO₂ to HfO₂, which should shift nothing, yet its vacuum step lies 0.26 ± 0.05 V from that of the stack with no layer, for an unknown cause. So the zero of these shifts is unsure by about that much, and those from the blank were mostly more negative than the measured ones.", "threshold_shift_of_all_cells_V": {"mean": -0.548, "standard_error": 0.089, "cells": 108, "mean_from_the_stack_with_no_layer": -0.274}, "r2SCAN": {"vacuum_step_hafnia_less_silica_eV": -1.925, "slab_gap_eV": 0.23, "highest_filled_state_shares": {"Si": 0.02, "O": 0.48, "Hf": 0.0, "Sn": 0.01, "Ag": 0.49}, "lowest_empty_state_shares": {"Si": 0.02, "O": 0.51, "Hf": 0.01, "Sn": 0.01, "Ag": 0.46}, "threshold_shift_V": 0.147, "largest_force_left_eV_per_angstrom": 0.056, "dopants": {"Ag": {"effective_coordination_number": 2.64, "oxygen_bond_angstrom": 2.214, "share_of_its_oxygens_on_Si": 0.78, "share_of_its_oxygens_on_Hf": 0.33}, "Sn": {"effective_coordination_number": 4.49, "oxygen_bond_angstrom": 2.046, "share_of_its_oxygens_on_Si": 0.5, "share_of_its_oxygens_on_Hf": 0.5}}, "Si_O_Si_bridges": 42, "oxygens_on_one_Si": 13, "O_O_bonds": 0}, "structure_from_the_learned_potentials": {"cell_angstrom": [10.5, 10.5, 29.0], "elements": "Si O O Si O O O O O O O O O O Si O O O O Si O Si O Si O O O Si O O Si O Si Si O O O O O Si O O Si Si Si Si Si O O O O O O Si Si O O O Si Si Si Si O O O O O O Si Si O O O O O Hf O O Hf Hf O O O Hf Hf O Hf O Hf O O Hf O O O O O O O O O O Hf Hf O Hf O Hf Hf Hf O O Hf O O O O O O O O Hf O O O O O O Hf O O Hf O Hf Hf O Hf O Hf Hf Hf O O O O Sn O Sn Ag O O Sn Sn Ag O O Ag O O Ag O O", "tags": "011000001100101101111111010100100110011011101011111001101100001100000110122221121212221222111222221221211121111121112211121121211222111122212122111111111111111111", "positions_angstrom": [[5.218, 5.362, 8.008], [2.019, 6.94, 11.969], [8.497, 3.629, 9.352], [4.324, 3.213, 6.119], [1.137, 1.319, 5.935], [6.629, 0.207, 6.137], [0.399, 10.289, 8.089], [4.559, 6.758, 7.449], [3.101, 4.262, 9.75], [1.224, 9.458, 12.41], [2.836, 3.386, 5.477], [2.194, 7.564, 6.665], [1.008, 8.489, 9.982], [7.838, 1.337, 8.254], [1.749, 3.482, 9.346], [8.922, 6.185, 9.952], [4.456, 1.588, 6.248], [8.989, 8.869, 9.724], [5.086, 7.374, 12.415], [8.021, 1.823, 12.578], [5.308, 5.364, 9.612], [4.368, 9.857, 9.447], [3.336, 0.309, 10.2], [4.665, 3.974, 10.369], [0.028, 6.51, 5.516], [8.739, 0.476, 13.021], [10.154, 7.907, 7.67], [0.973, 8.092, 11.573], [5.563, 3.87, 5.243], [4.366, 4.037, 7.541], [1.932, 10.448, 13.453], [4.326, 9.26, 6.296], [7.028, 4.199, 5.945], [9.455, 4.891, 9.136], [9.947, 7.611, 11.877], [3.38, 8.829, 8.661], [7.637, 2.713, 6.153], [5.375, 9.208, 10.522], [4.22, 2.606, 11.238], [1.472, 2.885, 6.213], [0.518, 6.958, 19.383], [7.372, 7.801, 11.466], [6.014, 8.596, 11.894], [0.607, 7.782, 6.346], [8.861, 6.278, 16.476], [0.201, 0.11, 6.468], [8.773, 7.6, 10.752], [4.406, 4.901, 11.937], [0.971, 0.923, 14.402], [6.702, 2.323, 13.453], [6.178, 9.625, 13.115], [1.792, 2.91, 7.805], [9.182, 0.542, 6.156], [5.062, 5.92, 13.063], [7.446, 2.399, 9.521], [9.522, 5.233, 7.566], [5.945, 3.013, 9.612], [1.673, 2.266, 10.458], [10.381, 8.952, 8.902], [7.81, 1.194, 6.653], [5.103, 0.162, 6.689], [3.623, 8.076, 7.235], [0.475, 4.467, 9.585], [7.778, 1.722, 10.961], [5.194, 0.178, 8.297], [0.514, 9.245, 5.632], [6.644, 5.122, 7.24], [0.252, 3.848, 5.74], [9.777, 5.136, 5.979], [3.019, 1.576, 11.11], [2.772, 1.066, 12.625], [8.309, 4.967, 5.257], [0.288, 1.718, 20.008], [5.48, 8.451, 21.932], [5.481, 5.732, 21.748], [1.983, 6.987, 23.33], [1.982, 5.733, 21.748], [7.193, 9.92, 20.072], [9.168, 5.97, 19.655], [5.478, 1.731, 23.321], [0.21, 9.68, 16.396], [3.728, 0.438, 23.686], [3.736, 9.786, 20.101], [7.229, 9.569, 22.218], [0.23, 4.324, 22.236], [1.977, 3.206, 21.939], [3.972, 8.364, 18.433], [7.226, 2.878, 23.756], [8.977, 1.731, 23.324], [8.98, 3.21, 21.943], [5.438, 9.982, 18.06], [3.52, 2.717, 17.5], [8.995, 2.45, 18.18], [7.229, 8.133, 23.752], [1.973, 0.483, 21.735], [8.984, 5.738, 21.754], [8.976, 0.484, 21.735], [1.982, 8.453, 21.932], [0.167, 4.508, 20.04], [0.228, 2.878, 23.757], [5.478, 0.48, 21.734], [3.5, 1.725, 19.462], [3.73, 4.321, 22.228], [1.969, 0.411, 19.598], [8.95, 3.192, 13.016], [5.353, 5.781, 19.698], [3.731, 8.135, 23.751], [2.148, 5.733, 19.438], [7.129, 3.491, 18.074], [0.327, 3.029, 18.588], [8.637, 7.749, 19.068], [1.988, 4.111, 18.146], [5.481, 6.985, 23.331], [2.931, 6.598, 17.691], [3.626, 7.07, 19.971], [5.676, 5.104, 17.836], [7.226, 0.437, 23.691], [3.733, 5.69, 23.703], [5.89, 7.612, 19.158], [7.23, 3.279, 16.159], [3.86, 4.062, 16.102], [3.731, 9.57, 22.214], [7.154, 1.959, 19.751], [3.784, 4.529, 20.12], [7.231, 5.69, 23.708], [4.908, 7.799, 16.607], [8.981, 8.456, 21.94], [0.197, 9.711, 19.973], [8.806, 0.787, 19.618], [5.48, 3.205, 21.937], [0.238, 5.691, 23.711], [1.976, 1.731, 23.323], [7.267, 4.824, 20.021], [5.411, 0.845, 19.564], [7.117, 8.761, 18.103], [8.866, 5.396, 15.136], [0.232, 9.572, 22.216], [0.225, 0.436, 23.692], [8.983, 6.988, 23.336], [10.412, 8.611, 18.129], [7.23, 4.324, 22.233], [3.822, 5.957, 14.18], [3.728, 2.879, 23.752], [0.235, 8.134, 23.75], [2.777, 9.645, 14.576], [7.631, 3.969, 14.387], [7.684, 7.472, 16.531], [4.303, 5.929, 16.324], [6.941, 8.598, 14.812], [6.385, 5.415, 13.792], [3.589, 1.231, 16.177], [1.946, 0.104, 16.18], [2.333, 5.165, 12.799], [5.1, 0.857, 14.389], [1.527, 1.552, 17.727], [10.214, 7.064, 16.822], [0.69, 2.992, 13.23], [2.179, 9.448, 18.031], [5.431, 2.362, 18.075], [9.433, 10.299, 14.803], [8.762, 10.04, 18.017], [8.681, 5.211, 17.8]]}, "structure_after_r2SCAN": {"cell_angstrom": [10.5, 10.5, 29.0], "elements": "Si O O Si O O O O O O O O O O Si O O O O Si O Si O Si O O O Si O O Si O Si Si O O O O O Si O O Si Si Si Si Si O O O O O O Si Si O O O Si Si Si Si O O O O O O Si Si O O O O O Hf O O Hf Hf O O O Hf Hf O Hf O Hf O O Hf O O O O O O O O O O Hf Hf O Hf O Hf Hf Hf O O Hf O O O O O O O O Hf O O O O O O Hf O O Hf O Hf Hf O Hf O Hf Hf Hf O O O O Sn O Sn Ag O O Sn Sn Ag O O Ag O O Ag O O", "tags": "011000001100101101111111010100100110011011101011111001101100001100000110122221121212221222111222221221211121111121112211121121211222111122212122111111111111111111", "positions_angstrom": [[5.218, 5.362, 8.008], [2.018, 6.86, 11.894], [8.516, 3.597, 9.402], [4.324, 3.213, 6.119], [1.137, 1.319, 5.935], [6.629, 0.207, 6.137], [0.399, 10.289, 8.089], [4.559, 6.758, 7.449], [3.068, 4.281, 9.751], [1.117, 9.379, 12.265], [2.836, 3.386, 5.477], [2.194, 7.564, 6.665], [1.008, 8.374, 9.912], [7.838, 1.337, 8.254], [1.712, 3.526, 9.313], [8.82, 6.166, 9.907], [4.456, 1.588, 6.248], [8.997, 8.886, 9.738], [5.084, 7.319, 12.326], [7.973, 1.653, 12.471], [5.303, 5.345, 9.604], [4.326, 9.89, 9.418], [3.226, 0.324, 10.089], [4.654, 3.942, 10.316], [0.028, 6.51, 5.516], [8.658, 0.267, 12.912], [10.154, 7.907, 7.67], [0.946, 7.969, 11.484], [5.563, 3.87, 5.243], [4.366, 4.037, 7.541], [1.872, 10.364, 13.248], [4.326, 9.26, 6.296], [7.028, 4.199, 5.945], [9.426, 4.884, 9.122], [9.924, 7.496, 11.822], [3.38, 8.829, 8.661], [7.637, 2.713, 6.153], [5.299, 9.299, 10.569], [4.169, 2.556, 11.146], [1.472, 2.885, 6.213], [0.604, 6.717, 19.051], [7.357, 7.83, 11.425], [5.978, 8.565, 11.828], [0.607, 7.782, 6.346], [8.974, 6.061, 16.171], [0.201, 0.11, 6.468], [8.75, 7.578, 10.699], [4.43, 4.815, 11.866], [0.866, 0.755, 14.25], [6.628, 2.173, 13.288], [6.17, 9.521, 13.133], [1.792, 2.91, 7.805], [9.182, 0.542, 6.156], [5.028, 5.863, 12.959], [7.45, 2.372, 9.497], [9.522, 5.233, 7.566], [5.962, 3.002, 9.63], [1.587, 2.3, 10.409], [10.381, 8.952, 8.902], [7.81, 1.194, 6.653], [5.103, 0.162, 6.689], [3.623, 8.076, 7.235], [0.458, 4.524, 9.584], [7.76, 1.556, 10.875], [5.194, 0.178, 8.297], [0.514, 9.245, 5.632], [6.644, 5.122, 7.24], [0.252, 3.848, 5.74], [9.777, 5.136, 5.979], [2.931, 1.585, 11.002], [2.66, 1.05, 12.503], [8.309, 4.967, 5.257], [0.376, 1.49, 19.685], [5.565, 8.177, 21.585], [5.566, 5.458, 21.401], [2.068, 6.713, 22.983], [2.067, 5.459, 21.401], [7.297, 9.659, 19.712], [9.26, 5.724, 19.34], [5.563, 1.457, 22.974], [0.298, 9.391, 16.019], [3.813, 0.164, 23.339], [3.818, 9.539, 19.742], [7.314, 9.295, 21.871], [0.315, 4.05, 21.889], [2.062, 2.932, 21.592], [4.076, 8.128, 18.11], [7.311, 2.604, 23.408], [9.062, 1.457, 22.977], [9.064, 2.936, 21.596], [5.522, 9.766, 17.729], [3.607, 2.546, 17.21], [9.084, 2.199, 17.867], [7.314, 7.859, 23.405], [2.058, 0.209, 21.388], [9.069, 5.464, 21.407], [9.061, 0.21, 21.388], [2.067, 8.179, 21.585], [0.253, 4.268, 19.699], [0.312, 2.604, 23.41], [5.563, 0.206, 21.387], [3.564, 1.49, 19.138], [3.814, 4.047, 21.881], [2.052, 0.174, 19.29], [8.917, 2.979, 12.906], [5.436, 5.547, 19.374], [3.816, 7.861, 23.404], [2.236, 5.492, 19.118], [7.221, 3.241, 17.813], [0.402, 2.798, 18.261], [8.746, 7.504, 18.739], [2.059, 3.884, 17.803], [5.565, 6.711, 22.984], [3.03, 6.373, 17.362], [3.712, 6.827, 19.64], [5.78, 4.882, 17.5], [7.311, 0.163, 23.344], [3.818, 5.416, 23.356], [5.965, 7.375, 18.82], [7.347, 3.011, 15.9], [3.98, 3.835, 15.766], [3.816, 9.296, 21.867], [7.249, 1.7, 19.437], [3.875, 4.277, 19.742], [7.316, 5.416, 23.361], [5.027, 7.589, 16.256], [9.066, 8.182, 21.593], [0.282, 9.474, 19.616], [8.917, 0.547, 19.292], [5.565, 2.931, 21.59], [0.323, 5.417, 23.364], [2.061, 1.457, 22.976], [7.356, 4.57, 19.668], [5.479, 0.621, 19.243], [7.211, 8.57, 17.847], [8.896, 5.231, 14.802], [0.316, 9.298, 21.869], [0.31, 0.162, 23.344], [9.068, 6.714, 22.989], [10.495, 8.344, 17.815], [7.314, 4.05, 21.886], [3.76, 5.911, 14.021], [3.812, 2.605, 23.405], [0.32, 7.86, 23.403], [2.818, 9.556, 14.285], [7.579, 3.839, 14.183], [7.82, 7.288, 16.248], [4.42, 5.7, 16.042], [7.034, 8.366, 14.63], [6.317, 5.355, 13.774], [3.63, 1.071, 15.869], [2.021, -0.105, 15.951], [2.32, 5.059, 12.654], [5.033, 0.657, 14.153], [1.587, 1.31, 17.412], [10.349, 6.813, 16.474], [0.643, 3.02, 13.066], [2.248, 9.208, 17.683], [5.505, 2.157, 17.789], [9.521, 10.109, 14.575], [8.88, 9.814, 17.659], [8.784, 4.985, 17.468]]}, "run_times": ["melt and quench of 2 cells with the learned potential PET-MAD, 64 runs (162 atoms): 2,588 to 4,811 s each on 4 vCPUs (AMD EPYC, Intel Xeon).", "r²SCAN relaxation, 127 runs (162 atoms): 123 to 1,212 s each on 16 vCPUs (AMD EPYC, Intel Xeon).", "HSE06 single point, 3 runs (162 atoms): 427 to 565 s each on 16 vCPUs (AMD EPYC)."]}